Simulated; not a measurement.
{"material": "amorphous Nb₀.₇Al₀.₃O₂.₂ on 4H-SiC", "family": "amorphous insulators on GaN and silicon carbide", "design": {"channel": "4H-SiC", "host": "Nb", "guest": "Al", "share": 0.3, "nitrogen": 0}, "what": "one cell of amorphous Nb₀.₇Al₀.₃O₂.₂", "formula": "Al9Nb21O66", "method": "Quenched from the melt with the learned potential PET-MAD, which also gave the vibrations, and relaxed with its cell in r²SCAN (our DFT code). The gap with vibrations is from one snapshot, so its difference from the gap at rest is noisy. A gap is at Γ. It passes over one filled level for every 20 anions, and up to as many empty ones that are spread over fewer than ten atoms. The number of empty levels that are passed over is 0 in r²SCAN, 0 in HSE06, and in dielectric-dependent PBE0 0 at rest and 3 in the snapshot. So those four gaps may not all end on the same level. With no empty level passed over in each, and the same filled ones, the gaps would be 3.63, 4.68, 5.67 and 5.22 eV. Our DFT code is version 0.2.0, and VASP is version 6.6.1, in our patched build r10. PET-MAD gives forces in two ways, as the gradient of its energy and by a quicker direct prediction, which needn't agree with it. This cell was quenched with the gradient, and the glasses in the method's own check against measurements with the direct forces. The optical permittivity is from r²SCAN in VASP.", "check_against_measurements": {"summary": "Barriers for holes were compared with 18 photoemission values from three groups, mostly of simple oxides on GaN. A change of insulator within one group's values was 0.63 eV off, against 1.03 eV for predicting no change, but among the metal oxides alone it was hardly better than predicting no change. Barriers for electrons failed the same check (1.6 eV off, no better than no change), and oxynitrides, the interface's own dipole and the other properties are unchecked.", "properties": {"barrier for holes": {"bar": "missed, with an error in a change of 0.63 eV, where 0.5 was allowed and predicting no change gives 1.03", "least_change_taken_as_resolved": "0.65 eV"}}, "failed": {"barrier for electrons": "an error in a change of 1.63 eV, against a bar of 0.50 and 1.60 for predicting no change"}}, "known_limit": "Against 12 measured cases on GaN and SiC, ten of this method's conduction edges were within about 0.8 eV, as often high as low. MgO's was about 3 eV too low, and that of an oxide of Al and Ti 1.5 eV too high. So a change in the barrier for electrons between insulators was no better than predicting none.", "caveats": ["By our own rule, a cell is partly crystallised if its cations' strongest Bragg peak is over half a perfect crystal's. Glassy ones have 0.15 to 0.4 of it, and some lie between.", "The hybrid's gaps of these glasses can miss those of real films by about 2 eV either way. Silica's is 9.9 eV against a measured 8.9 (Afanas'ev and Stesmans, 2000), and MgO's barriers on GaN are 2.3 eV for holes and 0.1 for electrons, against a measured 1.2 and 2.8 (Supardan and colleagues, 2019)."], "quench_ps": 13.8, "partly_crystallised": false, "density_g_cm3": 3.598, "optical_permittivity_zz": 3.651, "gap_ev": {"r2scan": 3.633, "hse06": 4.681, "dielectric_dependent_pbe0": 5.667, "dielectric_dependent_pbe0_with_vibrations": 5.558}, "cations": {"Al": {"anions_around": 4.556, "median_bond_angstrom": 1.811}, "Nb": {"anions_around": 5.19, "median_bond_angstrom": 1.909}}, "largest_force_left_ev_angstrom": 0.023, "structure_from_learned_potential": {"lattice_angstrom": [[11.482, 0.0, 0.0], [0.0, 11.482, 0.0], [0.0, 0.0, 11.482]], "sites_fractional": [["Nb", 0.114, 0.6768, 0.0226], ["O", 0.2384, 0.8096, 0.3779], ["Nb", 0.0197, 0.8728, 0.8022], ["O", 0.4882, 0.4406, 0.9819], ["O", 0.4818, 0.8316, 0.4375], ["O", 0.3345, 0.0431, 0.3612], ["Nb", 0.8406, 0.0311, 0.5669], ["Al", 0.3737, 0.1486, 0.4611], ["Nb", 0.653, 0.0177, 0.9768], ["Nb", 0.3112, 0.3391, 0.7071], ["Nb", 0.7736, 0.8375, 0.2016], ["Nb", 0.9804, 0.699, 0.5272], ["Nb", 0.646, 0.4389, 0.9485], ["O", 0.6683, 0.2588, 0.6499], ["O", 0.0005, 0.3525, 0.5281], ["O", 0.4688, 0.2672, 0.7369], ["O", 0.1278, 0.3142, 0.2996], ["O", 0.2496, 0.5933, 0.0023], ["Al", 0.3267, 0.4558, 0.9917], ["O", 0.1633, 0.0848, 0.0048], ["O", 0.7699, 0.679, 0.7588], ["O", 0.6637, 0.8885, 0.8632], ["O", 0.6312, 0.1185, 0.849], ["O", 0.6386, 0.3107, 0.4013], ["O", 0.0932, 0.5878, 0.5003], ["O", 0.1138, 0.9816, 0.2604], ["Nb", 0.2863, 0.3365, 0.2614], ["O", 0.0381, 0.7886, 0.6508], ["O", 0.7733, 0.0991, 0.034], ["Nb", 0.2874, 0.0369, 0.7056], ["O", 0.97, 0.2388, 0.9069], ["O", 0.0584, 0.7282, 0.8744], ["O", 0.2002, 0.342, 0.996], ["O", 0.4824, 0.5012, 0.3927], ["O", 0.5144, 0.1266, 0.5207], ["Nb", 0.7211, 0.8282, 0.7265], ["O", 0.9767, 0.936, 0.957], ["O", 0.9977, 0.5844, 0.0885], ["O", 0.4382, 0.0233, 0.7433], ["O", 0.7389, 0.4842, 0.2768], ["Nb", 0.8611, 0.5083, 0.167], ["O", 0.2497, 0.4805, 0.3681], ["O", 0.5113, 0.0636, 0.0452], ["O", 0.3745, 0.2849, 0.3919], ["Al", 0.8622, 0.2322, 0.0258], ["O", 0.2829, 0.1477, 0.5862], ["O", 0.9769, 0.4976, 0.3103], ["Al", 0.6207, 0.1615, 0.4125], ["O", 0.6667, 0.6534, 0.4198], ["O", 0.67, 0.4787, 0.5736], ["Nb", 0.0478, 0.0035, 0.091], ["O", 0.6762, 0.8784, 0.0833], ["O", 0.7423, 0.5331, 0.0379], ["O", 0.8601, 0.6046, 0.567], ["O", 0.5586, 0.1036, 0.2858], ["O", 0.2384, 0.4034, 0.5739], ["O", 0.8857, 0.3596, 0.1176], ["Nb", 0.3392, 0.7867, 0.5004], ["O", 0.8131, 0.6879, 0.1935], ["O", 0.6485, 0.4712, 0.7836], ["O", 0.9683, 0.1358, 0.1116], ["O", 0.3413, 0.635, 0.5385], ["Nb", 0.0874, 0.4418, 0.4095], ["O", 0.3305, 0.1945, 0.1733], ["Nb", 0.967, 0.3106, 0.6803], ["Nb", 0.4324, 0.0707, 0.1898], ["O", 0.1425, 0.9753, 0.7799], ["O", 0.7919, 0.8474, 0.551], ["Al", 0.7706, 0.5396, 0.6822], ["O", 0.7273, 0.3051, 0.9675], ["O", 0.5921, 0.7836, 0.6348], ["Al", 0.355, 0.4833, 0.492], ["O", 0.876, 0.9243, 0.7391], ["Al", 0.2553, 0.933, 0.2902], ["Al", 0.996, 0.9224, 0.3414], ["O", 0.8738, 0.4298, 0.7277], ["O", 0.9107, 0.9289, 0.2097], ["Nb", 0.579, 0.1339, 0.6954], ["O", 0.1274, 0.816, 0.0966], ["O", 0.9665, 0.9974, 0.4706], ["O", 0.2643, 0.1797, 0.8093], ["O", 0.7558, 0.1013, 0.4533], ["O", 0.3373, 0.4334, 0.1488], ["O", 0.1143, 0.3149, 0.7507], ["Nb", 0.6363, 0.4705, 0.4073], ["O", 0.9714, 0.7794, 0.3859], ["O", 0.9071, 0.157, 0.6557], ["O", 0.3125, 0.4374, 0.8284], ["Nb", 0.6437, 0.7952, 0.4716], ["Nb", 0.1358, 0.2262, 0.915], ["Al", 0.5766, 0.3857, 0.6699], ["O", 0.6931, 0.8814, 0.3361], ["O", 0.288, 0.8923, 0.6155], ["O", 0.4413, 0.4282, 0.6117], ["O", 0.6839, 0.0079, 0.6529], ["O", 0.3536, 0.9301, 0.1745]]}, "structure_after_r2scan": {"lattice_angstrom": [[11.376, 0.004, -0.026], [0.004, 11.352, -0.103], [-0.026, -0.103, 11.615]], "sites_fractional": [["Nb", 0.1115, 0.6761, 0.0214], ["O", 0.2376, 0.8084, 0.3743], ["Nb", 0.0221, 0.8732, 0.803], ["O", 0.487, 0.4367, 0.9824], ["O", 0.481, 0.8346, 0.4451], ["O", 0.3356, 0.046, 0.3613], ["Nb", 0.8455, 0.0255, 0.5666], ["Al", 0.3732, 0.1534, 0.4619], ["Nb", 0.6492, 0.0175, 0.9767], ["Nb", 0.311, 0.3411, 0.7052], ["Nb", 0.7676, 0.8418, 0.2045], ["Nb", 0.9721, 0.7053, 0.5259], ["Nb", 0.6453, 0.4375, 0.9449], ["O", 0.6734, 0.2568, 0.6507], ["O", 1.0, 0.3527, 0.5251], ["O", 0.4729, 0.268, 0.7351], ["O", 0.1251, 0.3174, 0.297], ["O", 0.2498, 0.5949, 0.0022], ["Al", 0.3265, 0.4553, 0.9933], ["O", 0.1662, 0.0853, 0.0081], ["O", 0.7778, 0.6773, 0.7619], ["O", 0.6641, 0.8832, 0.8669], ["O", 0.6315, 0.1132, 0.8458], ["O", 0.64, 0.3074, 0.4022], ["O", 0.0901, 0.5955, 0.4971], ["O", 0.1151, 0.982, 0.2598], ["Nb", 0.2845, 0.342, 0.2631], ["O", 0.0364, 0.7916, 0.6508], ["O", 0.7723, 0.0986, 0.0319], ["Nb", 0.2868, 0.0399, 0.703], ["O", 0.9726, 0.2347, 0.9091], ["O", 0.0606, 0.7278, 0.8733], ["O", 0.2015, 0.3428, 0.9943], ["O", 0.4817, 0.499, 0.3927], ["O", 0.5157, 0.127, 0.5188], ["Nb", 0.7249, 0.826, 0.7306], ["O", 0.9784, 0.9364, 0.9569], ["O", 0.9947, 0.5849, 0.0876], ["O", 0.4394, 0.0217, 0.7361], ["O", 0.7334, 0.4841, 0.2747], ["Nb", 0.857, 0.5104, 0.1674], ["O", 0.247, 0.4854, 0.3695], ["O", 0.5072, 0.0694, 0.043], ["O", 0.3697, 0.2921, 0.3981], ["Al", 0.8632, 0.2315, 0.0244], ["O", 0.283, 0.1534, 0.5868], ["O", 0.9715, 0.5005, 0.3105], ["Al", 0.6242, 0.1571, 0.4131], ["O", 0.6659, 0.6536, 0.4229], ["O", 0.6699, 0.477, 0.5739], ["Nb", 0.0485, 0.0037, 0.0919], ["O", 0.6654, 0.8851, 0.091], ["O", 0.7396, 0.5324, 0.0366], ["O", 0.8598, 0.6004, 0.5665], ["O", 0.564, 0.0996, 0.2848], ["O", 0.2344, 0.407, 0.5754], ["O", 0.8823, 0.36, 0.1173], ["Nb", 0.335, 0.786, 0.4991], ["O", 0.8057, 0.6903, 0.1915], ["O", 0.6489, 0.4729, 0.7827], ["O", 0.9667, 0.1365, 0.1133], ["O", 0.3418, 0.6345, 0.538], ["Nb", 0.083, 0.4464, 0.4089], ["O", 0.3341, 0.1979, 0.179], ["Nb", 0.9701, 0.3096, 0.6751], ["Nb", 0.435, 0.0711, 0.1902], ["O", 0.1424, 0.981, 0.7821], ["O", 0.802, 0.8394, 0.5537], ["Al", 0.7723, 0.5376, 0.6818], ["O", 0.7285, 0.3034, 0.9613], ["O", 0.5975, 0.7776, 0.637], ["Al", 0.3539, 0.4788, 0.4916], ["O", 0.8756, 0.9264, 0.7435], ["Al", 0.2578, 0.9332, 0.2902], ["Al", 0.9975, 0.919, 0.3376], ["O", 0.8757, 0.4276, 0.7279], ["O", 0.9092, 0.9292, 0.2088], ["Nb", 0.5816, 0.132, 0.6937], ["O", 0.1257, 0.8171, 0.0958], ["O", 0.9709, 0.993, 0.4692], ["O", 0.2694, 0.1808, 0.8099], ["O", 0.7598, 0.0981, 0.4563], ["O", 0.3337, 0.4376, 0.1504], ["O", 0.1157, 0.3108, 0.7495], ["Nb", 0.6367, 0.469, 0.408], ["O", 0.9674, 0.7761, 0.3809], ["O", 0.913, 0.1528, 0.6558], ["O", 0.313, 0.4376, 0.8283], ["Nb", 0.6445, 0.7966, 0.4763], ["Nb", 0.1385, 0.2228, 0.9147], ["Al", 0.5778, 0.3843, 0.6688], ["O", 0.6962, 0.8838, 0.344], ["O", 0.2807, 0.8944, 0.612], ["O", 0.4405, 0.4267, 0.6113], ["O", 0.6846, 0.0015, 0.6475], ["O", 0.3563, 0.9282, 0.1755]]}, "run_times": ["r²SCAN and HSE06 on the channel's crystal in our DFT code (8 atoms): 8 s on 16 vCPUs (Intel Xeon).", "melt and quench of the insulator on the channel with PET-MAD, 10 runs (276 atoms): 1,043 to 2,283 s each on 16 vCPUs (AMD EPYC).", "r²SCAN relaxation of the stack in our DFT code, 10 runs (372 atoms): 255 to 457 s each on 16 vCPUs (AMD EPYC, Intel Xeon).", "melt, quench and vibrations of the glass with PET-MAD, on its energy's gradient, 6 runs (96 atoms): 3,819 to 3,945 s each on 4 vCPUs (AMD EPYC).", "r²SCAN relaxation of the glass in our DFT code, 6 runs (96 atoms): 129 to 460 s each on 16 vCPUs (AMD EPYC, Intel Xeon).", "levels of the glass in our DFT code, once with HSE06 and twice with dielectric-dependent PBE0, 6 runs (96 atoms): 182 to 456 s each on 16 vCPUs (AMD EPYC, Intel Xeon)."]}